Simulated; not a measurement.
{"formula": "BaRhPdAl5", "space_group": "Imm2", "property": "plasma frequency and Fermi velocity", "method": {"name": "r²SCAN", "program": "The DFT code and BoltzTraP2 26.3.1", "known_error": "In our tests on 28 metals, its plasma frequencies missed the measured ones by 13% in the median and were mostly too high, most of all in the magnets Fe and FeSn, at 1.7 and 2.6 times the measured."}, "notes": ["BoltzTraP2 interpolated the bands from 560 irreducible k-points. The sums over the Fermi surface are at 300 K, without spin–orbit coupling. The plasma frequency is Drude's, unscreened. All electrons are taken to have one mean free path λ, which isn't calculated. Correlations that make electrons heavier are left out."], "values": {"plasma_frequency_eV": 4.64, "rms_fermi_velocity_1e5_m_per_s": 6.63, "resistivity_times_mean_free_path_1e-16_ohm_m2": 15.8, "lowest_plasma_frequency_eV": 3.4, "highest_plasma_frequency_eV": 5.65, "resistivity_times_mean_free_path_along_best_axis_1e-16_ohm_m2": 11.0, "resistivity_times_mean_free_path_along_worst_axis_1e-16_ohm_m2": 26.8}, "structure": {"cell": {"a": 4.194, "b": 7.326, "c": 10.31}, "sites": [["Ba", "2a", 0, 0, 0], ["Rh", "2b", 0, 0.5, 0.2267], ["Pd", "2b", 0, 0.5, 0.7689], ["Al", "2b", 0, 0.5, 0.9997], ["Al", "4d", 0, 0.1836, 0.6657], ["Al", "4d", 0, 0.1902, 0.3343]], "relaxed_in": "r²SCAN", "starting_structure": "a calculated one from the Open Quantum Materials Database"}, "ground_state": {"method": "r²SCAN", "program": "dft", "energy_above_hull_meV_per_atom": 23, "magnetic_order": "none"}, "notes_on_the_results": {"notes": ["The plasma frequency is 5.65 eV along a, 4.61 along c and 3.40 along b, with a root mean square of 4.64. On their own k-mesh, these sums have 0.37 states per eV and atom at the Fermi level.", "The resistivity times λ is 11.0 × 10⁻¹⁶ Ω m² along a, 16.1 along c and 26.8 along b, with a harmonic mean of 15.8."]}, "run_times": {"this_property": ["r²SCAN single point with band energies (8 atoms, 288 k-points, bands at 98 k-points): 25 s on 4 vCPUs (AMD EPYC).", "r²SCAN single point with band energies, 4 runs (8 atoms, 288 k-points): from 16 s (bands at 244 k-points) to 17 s (bands at 320 k-points) on 16 vCPUs (AMD EPYC), summing to 65 s.", "BoltzTraP2, band interpolation and Boltzmann transport, 3 runs (8 atoms, 6 bands): from 5 s (98 irreducible k-points) to 8 s (560 irreducible k-points) on 4 vCPUs (AMD EPYC), summing to 18 s.", "Together these used 20 vCPU-minutes."]}}